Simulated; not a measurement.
{"formula": "Y4Ga2Sn5", "space_group": "P2/m", "property": "relaxed structure and formation energy", "method": {"name": "r²SCAN", "program": "dft", "known_error": "On alloys and other crystals with few anions or none in our tests, it missed measured formation enthalpies by 0.05 eV per atom and volumes by 1.5% on average. Its competing phases and elements may have used any of our builds. Put on one zero, their energies agreed within 0.13 meV per atom in nine of ten, but about one magnetic run in fifty ended in another state."}, "notes": ["A learned potential took the relaxation's first steps, and DFT finished it. No distortion of lower symmetry was looked for, except any that an order of spins or orbitals brings, so the crystal may be unstable against one.", "The values with spin–orbit coupling rest on a further run, with no atom moved. All the others leave it out.", "The hull is built from a list of measured and predicted phases of these elements, in the same method. Most of those were relaxed by a learned potential and then loosely by DFT, which in a few left the potential's cell as it was.", "In our tests the cohesive energies of 22 transition metals missed by 0.4 eV per atom on average, and a compound carries its elements' errors in proportion.", "The states at the Fermi level are averaged over about 0.1 eV.", "A label such as Y1 counts that element's sites, in the structure's order.", "The formation energy is relative to hcp Y (ferromagnetic in r²SCAN, unlike the real metal; the moments lower that metal by about 40 meV per Y atom), α-Ga and grey Sn.", "Our list of phases has no other structure of this formula, so none was compared.", "r²SCAN puts grey tin, the reference for Sn, about 0.1 eV per atom too far below white tin, the metal (against the real difference in Mehl et al., arXiv:2010.07168). So a metal's formation energy can be about 0.1 eV too high for each Sn atom, as our fit to measured intermetallics also finds, with a wide scatter. That changes its energy above the hull only where elemental Sn is a competing phase."], "structure": {"cell": {"a": 7.369, "b": 4.273, "c": 8.801, "beta": 91.5}, "sites": [["Y", "2m", 0.2641, 0, 0.5983], ["Y", "2m", 0.2784, 0, 0.1371], ["Ga", "2n", 0.4149, 0.5, 0.3775], ["Sn", "1b", 0, 0.5, 0], ["Sn", "2n", 0.0517, 0.5, 0.3406], ["Sn", "2n", 0.375, 0.5, 0.8675]], "relaxed_in": "r²SCAN", "before_relaxation": {"source": "a calculated one from the Alexandria database", "space_group": "P2/m", "cell": {"a": 7.408, "b": 4.268, "c": 8.878, "beta": 91.91}, "sites": [["Y", "2m", 0.2658, 0, 0.5957], ["Y", "2m", 0.28, 0, 0.1377], ["Ga", "2n", 0.4136, 0.5, 0.3764], ["Sn", "1b", 0, 0.5, 0], ["Sn", "2n", 0.0472, 0.5, 0.3391], ["Sn", "2n", 0.3725, 0.5, 0.8672]]}}, "values": {"formation_energy_eV_per_atom": -0.681, "energy_above_hull_meV_per_atom": 34, "cohesive_energy_eV_per_atom": 4.18, "band_gap_eV": 0.0, "states_at_fermi_level_per_eV_per_atom": 0.25, "unenhanced_sommerfeld_coefficient_mJ_per_K2_per_mol_of_atoms": 0.58, "density_g_per_cm3": 6.53, "volume_Å3_per_atom": 25.18, "magnetic_order": "none", "formation_energy_with_spin_orbit_eV_per_atom": -0.682, "band_gap_with_spin_orbit_eV": 0.0, "states_at_fermi_level_with_spin_orbit_per_eV_per_atom": 0.25, "dimensions_of_bonding": 3, "is_polar": false, "nearest_neighbours_Å": {"Ga–Ga": 2.47, "Ga–Sn": 2.69, "Sn–Sn": 2.93, "Y–Ga": 3.11}, "neighbours": {"Y1": "4 Ga (2 at 3.11 and 2 at 3.19 Å) and 6 Sn (2 at 3.22, 2 at 3.28 and 2 at 3.46 Å)", "Y2": "2 Ga at 3.15 Å and 8 Sn at 3.18 to 3.33 Å", "Ga": "1 Ga at 2.47 Å, 2 Sn at 2.69 Å and 6 Y (2 at 3.11, 2 at 3.15 and 2 at 3.19 Å)", "Sn1": "4 Sn (2 at 3.01 and 2 at 3.03 Å) and 4 Y at 3.18 Å", "Sn2": "1 Ga at 2.69 Å, 2 Sn at 2.93 and 3.01 Å and 6 Y (2 at 3.22, 2 at 3.27 and 2 at 3.46 Å)", "Sn3": "1 Ga at 2.69 Å, 2 Sn at 2.93 and 3.03 Å and 6 Y (4 at 3.28 and 2 at 3.33 Å)"}, "shortest_distances_of_other_pairs_Å": {"Y–Y": 3.92}, "lowest_mixture_of_other_formulas": [{"formula": "YSn2", "space_group": "Cmcm", "share_of_atoms": 0.545, "formation_energy_eV_per_atom": -0.639, "structure_is_from": "the Materials Project"}, {"formula": "YGa2", "space_group": "P6/mmm", "share_of_atoms": 0.273, "formation_energy_eV_per_atom": -0.773, "structure_is_from": "the Materials Project"}, {"formula": "YSn", "space_group": "Cmcm", "share_of_atoms": 0.182, "formation_energy_eV_per_atom": -0.853, "structure_is_by_analogy": true}], "energy_above_that_mixture_meV_per_atom": 34}, "notes_on_the_results": {"notes": ["No lower state came from starting with parallel spins.", "Its electrons could fill whole bands, but these overlap the next by at least 1.08 eV."]}, "run_times": {"relaxation_and_ground_state": ["The learned potential PET-MAD, first guess at the structure, which DFT may not use (11 atoms): 12 s on 4 vCPUs (AMD EPYC).", "r²SCAN single point, 2 runs (11 atoms): 14 s (120 k-points, light settings) and 20 s (36 k-points, spin-polarised) on 4 vCPUs (AMD EPYC).", "r²SCAN single point, 3 runs (11 atoms): from 9 s (120 k-points, spin-polarised, light settings) to 11 s (320 k-points) on 16 vCPUs (AMD EPYC), summing to 29 s.", "r²SCAN relaxation, 2 runs (11 atoms): 8 s (140 k-points, 6 steps) and 30 s (320 k-points, 5 steps) on 16 vCPUs (AMD EPYC).", "r²SCAN single point with band energies (11 atoms, 168 k-points, bands at 251 k-points): 18 s on 16 vCPUs (AMD EPYC).", "r²SCAN single point with density of states (11 atoms, 72 k-points, 576-point k-mesh for the density of states): 14 s on 16 vCPUs (AMD EPYC).", "r²SCAN+SOC single point with density of states (11 atoms, 72 k-points, 576-point k-mesh for the density of states): 50 s on 16 vCPUs (AMD EPYC).", "Together these used 43 vCPU-minutes."]}}